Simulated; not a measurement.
{"formula": "FeOs2O8", "space_group": "P-3", "property": "one free layer's structure and bands, and the energy to peel it off the crystal", "method": {"name": "r²SCAN+rVV10", "program": "dft", "known_error": "Layers with moments or a Hubbard U are all but untested against measurement, and in our tests of r²SCAN+rVV10 on others its exfoliation energies lay within the wide scatter of measurements for three crystals and 35% under the one measurement for a fourth, and of gapless layers only graphene has been compared, whose work function it put 0.3 eV too low."}, "notes": ["The layer's values leave out spin–orbit coupling.", "The free layer keeps the order of spins that it has within the crystal, and no other was tried.", "Without a Hubbard U, r²SCAN can turn an insulating oxide or halide with moments into a metal, so the real layer may have a gap.", "The shortest contact between the crystal's layers is O–O.", "The layer was relaxed with about 14 Å of vacuum between its images, keeping its symmetry, and wasn't tested for distortions or unstable vibrations. Its cell is converged to about 0.3% by its stress, with any steps made between relaxations in fixed cells.", "The space group and the ground state are the bulk crystal's, as are the sizes of the errors in the later notes, though their warnings about the method hold for the layer too.", "The remaining notes are on the crystal's structure and ground state.", "Without a U, r²SCAN+rVV10 can turn an insulating oxide or halide with moments into a metal.", "The magnetic orders were compared without spin–orbit coupling, which is strong on Os, and can change which is lowest.", "r²SCAN+rVV10 can give a metal moments that are too large, or that the real one lacks, and can choose the wrong order."], "caution": "The crystal's structure or ground state is in some doubt; see the notes after the results.", "values": {"exfoliation_energy_meV_per_Å2": 22.5, "exfoliation_energy_meV_per_atom": 47, "layer_band_gap_eV": 0.0, "layer_states_at_fermi_level_per_eV_per_atom": 0.36, "layer_gap_of_one_spin_eV": 2.17, "layer_work_function_eV": 6.14, "layer_magnetic_order": "ferrimagnetic", "layer_net_moment_μB_per_formula_unit": 2.0, "layer_thickness_between_outermost_nuclei_Å": 7.08, "layer_strain_when_freed_percent": -1.1, "layer_spacing_in_the_crystal_Å": 6.99, "shortest_contact_between_layers_Å": 2.97}, "structure": {"free_layer": {"layer_group_in_its_standard_setting": "p-3", "cell": {"a": 5.086, "b": 5.086, "gamma": 120.0}, "columns": ["element", "x", "y", "height_Å", "moment_within_its_sphere_μB"], "atoms": [["Fe", 0.0, 0.0, 0.0, 3.48], ["Os", 0.3333, 0.6667, -1.843, -0.34], ["Os", 0.6667, 0.3333, 1.843, -0.34], ["O", 0.3333, 0.6667, -3.54, -0.09], ["O", 0.0294, 0.329, -1.169, -0.03], ["O", 0.2997, 0.9707, -1.169, -0.03], ["O", 0.671, 0.7003, -1.169, -0.03], ["O", 0.329, 0.2997, 1.169, -0.03], ["O", 0.7003, 0.0294, 1.169, -0.03], ["O", 0.9707, 0.671, 1.169, -0.03], ["O", 0.6667, 0.3333, 3.54, -0.09]], "relaxed_in": "r²SCAN+rVV10"}, "bulk_crystal": {"cell": {"a": 5.144, "c": 6.994}, "sites": [["Fe", "1a", 0, 0, 0], ["Os", "2d", "1/3", "2/3", 0.2627], ["O", "2d", "1/3", "2/3", 0.5069], ["O", "6g", 0.0397, 0.3302, 0.1658]], "relaxed_in": "r²SCAN+rVV10", "starting_structure": "a calculated one, made by putting other elements into a structure from the Materials Project or the Crystallography Open Database and relaxing it with the learned potential PET-OMat"}}, "ground_state": {"method": "r²SCAN+rVV10", "program": "dft", "energy_above_hull_meV_per_atom": 164, "magnetic_order": "ferrimagnetic", "kind_of_order_is_decided_in_this_method": false}, "notes_on_the_results": {"notes": ["The layer is a half-metal, whose Fermi level lies in the gap of one spin.", "The remaining notes are on the crystal's structure and ground state.", "The magnetic order is undecided, since the lowest states are too close to rank with confidence."]}, "run_times": {"this_property": ["r²SCAN+rVV10 single point, 7 runs (11 atoms, spin-polarised): from 9 s to 82 s (both of those: 1,210 k-points) on 16 vCPUs, summing to 5.0 min.", "r²SCAN+rVV10 relaxation in a fixed cell, 3 runs (11 atoms, 121 k-points, spin-polarised, cell with vacuum, 5 steps): 8 to 21 s each on 16 vCPUs, summing to 48 s.", "r²SCAN+rVV10 single point with band energies, 2 runs (11 atoms, 121 k-points, spin-polarised, cell with vacuum): 13 s (bands at 50 k-points) and 42 s (bands at 104 k-points) on 16 vCPUs.", "Together these used 1.8 vCPU-hours."]}}